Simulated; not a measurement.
{"formula": "Rb2Mg5As4", "space_group": "Cmcm", "property": "self-trapping of a carrier as a small polaron", "of": {"carrier": "hole"}, "method": {"name": "r²SCAN+rVV10 supercell at one k-point, searched from several distortions in PBEsol, with the carrier's self-interaction avoided by taking its energy from an orbital of the distorted, neutral cell and its forces from a run with a twentieth of it, and corrected for the cell's size", "program": "VASP 6.6.1, with our DFT code for the permittivities, and pydefect 0.10.1 for the correction", "known_error": "In 34 cases in oxides and halides, of which only three were free holes, it agreed with measurement on whether a carrier traps itself."}, "notes": ["A starting distortion around a single atom was calculated for As, and for no other element.", "The remaining notes are on the crystal's structure and ground state.", "The gap in r²SCAN+rVV10 is typically 20 to 30% too narrow, by our tests."], "values": {"trapping_energy_eV": 0.0}, "structure": {"cell": {"a": 12.218, "b": 7.332, "c": 12.309}, "sites": [["Rb", "8e", 0.2123, 0, 0], ["Mg", "4c", 0, 0.0061, 0.25], ["Mg", "8f", 0, 0.3588, 0.6093], ["Mg", "8g", 0.1441, 0.3741, 0.25], ["As", "8f", 0, 0.2726, 0.0964], ["As", "8g", 0.1567, 0.7452, 0.25]], "relaxed_in": "r²SCAN+rVV10", "starting_structure": "a guess, made by putting other elements into another crystal's structure, and relaxing or resizing it with learned potentials"}, "ground_state": {"method": "r²SCAN+rVV10", "program": "our DFT code", "energy_above_hull_meV_per_atom": 0, "magnetic_order": "none"}, "notes_on_the_results": {"notes": ["The supercell has 66 atoms, and its images lie 12.2 Å apart. In that cell, at one mean-value k-point, away from Γ, VASP relaxed two starting distortions with PBEsol, and then with r²SCAN+rVV10 the two lowest that stayed localised. In r²SCAN+rVV10, at that k-point, the undistorted cell's highest filled orbital is 90% on As and 8% on Mg, counting only what lies within spheres about the atoms. The hole's level is the energy of the highest filled orbital of the distorted, neutral cell.", "A localised hole is only metastable, and costs 0.02 eV more than a free one at the valence-band top. So the trapping energy is given as 0, though that cost is within this method's error. Its level lies 0.22 eV above that edge, and the distortion costs 0.24 eV.", "25% of its orbital is on one As, with 34% in all on three more As, up to 4.7 Å away. The first As's 5 bonds to Mg, of 2.61 to 2.73 Å, lengthen by between 0.01 and 0.08 Å, and its 4 bonds to Rb, of 3.66 to 3.90 Å, lengthen by 0.04 Å.", "These energies already include pydefect's correction for the cell's small size, mostly for the ions' polarisation beyond it. It lowers the hole's energy by 0.09 eV and deepens its level by 0.19 eV, but those parts depend on the supercell, and only the totals belong to the crystal. The correction uses a high-frequency permittivity of 6.9 to 7.1 by axis, and a static permittivity of 11.1 to 12.8 by axis."]}, "run_times": {"this_property": ["Our DFT code, r²SCAN single point (22 atoms, 16 k-points): 16 s on 4 vCPUs (Intel Xeon).", "Our DFT code, r²SCAN single point (22 atoms, 81 k-points): 9 s on 16 vCPUs (AMD EPYC).", "Our DFT code, r²SCAN single point with band energies, 2 runs (22 atoms, 16 k-points): 6 s (bands at 17 k-points) and 18 s (bands at 43 k-points) on 16 vCPUs.", "Our DFT code, r²SCAN single point with band energies (22 atoms, 16 k-points, bands at 8 k-points): 28 s on 4 vCPUs (Intel Xeon).", "Our DFT code, r²SCAN DFPT Γ-point phonons, permittivity and Born charges with their ground state (22 atoms, 32 k-points, further k-points of its own for the field's response): 2.5 min on 16 vCPUs (AMD EPYC).", "pydefect, finite-size charge corrections, 4 runs: 3 s each on 4 vCPUs (AMD EPYC), summing to 12 s."]}}